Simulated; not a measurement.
{"formula": "Cu2In2SeS3", "space_group": "C2", "property": "point defect", "of": {"defect": "Mg on Cu's site"}, "method": {"name": "r²SCAN supercell at one k-point, searched from several starting structures in PBEsol, corrected for its size, and set against HSE06's band edges", "program": "VASP 6.6.1, with our DFT code for the band edges and the permittivity, and pydefect 0.10.1 for the correction", "known_error": "Twenty donors' levels were 0.15 eV from measured ones on average, but the seven deeper than 0.1 eV were 0.4 off and the worst 1.4; formation energies were 0.5 eV off for Schottky and Frenkel pairs, nearly all in halides, and a like calculation of neutral oxygen vacancies was 0.8 eV off."}, "notes": ["Charges from +1 to −1 were calculated, in a supercell of 48 atoms whose images lie 10.5 Å apart. There, at one mean-value k-point, away from Γ, VASP relaxed eight defect structures with PBEsol, and then, with r²SCAN, the best at each charge that the defect held. A relaxation stops, often at its first step in the second functional, once it is predicted to gain under 4 meV more in the first or 8 meV in the second, and that gain is counted. One that runs out of steps may have up to 50 meV left. The size correction (after Kumagai and Oba) uses a static permittivity of 11.1 to 11.9 by axis, from our DFT code's perturbation theory with r²SCAN. That functional gives this crystal a direct gap of only 0.29 eV, so the permittivity is a rough one, from a coarse k-mesh that avoids the points of high symmetry.", "Only the nearest neighbours are listed, so longer bonds may be left out.", "The remaining notes are on the crystal's structure and ground state.", "r²SCAN puts Cu's and Ag's filled d levels too high, so such a compound's gap is typically 0.6 to 1.1 eV too narrow, and can close."], "caution": "Some of these results are doubtful; see the notes after them.", "values": {"host_band_gap_eV": 1.09, "stable_charges": [1, 0], "transition_levels": [{"charges": "+1/0", "above_valence_band_eV": 1.08, "below_conduction_band_eV": 0.01, "kind": "shallow donor"}], "formation_energy_with_fermi_level_at_valence_band_top_eV": {"+1": -0.35, "0": 0.73}, "formation_energy_with_fermi_level_in_mid_gap_eV": 0.2, "growth_for_these_energies": {"favours_the_defect": "most", "chemical_potentials_from_elements_at_0_K_eV": {"Mg": -2.32, "Cu": 0.0}, "in_equilibrium_with": ["solid CuInS₂ from the Materials Project", "solid InSe from the Materials Project", "solid MgS from the Materials Project"]}}, "structure": {"cell": {"a": 12.565, "b": 5.593, "c": 5.586, "beta": 116.28}, "sites": [["Cu", "4c", 0.1324, 0, 0.3984], ["In", "4c", 0.1263, 0.4805, 0.8717], ["Se", "2a", 0, 0.7727, 0], ["S", "2b", 0, 0.2086, 0.5], ["S", "4c", 0.25, 0.7368, 0.7243]], "relaxed_in": "r²SCAN", "starting_structure": "a calculated one from the Open Quantum Materials Database"}, "ground_state": {"method": "r²SCAN", "program": "our DFT code", "energy_above_hull_meV_per_atom": 3, "magnetic_order": "none"}, "notes_on_the_results": {"notes": ["Aligned by the mean electrostatic potential, HSE06's valence-band top lies 0.66 eV below r²SCAN's, and its conduction-band bottom 0.12 eV above r²SCAN's, whose gap is 0.30 eV with the supercell's settings. Unless it is said below, a deep level stays put while those edges move, so its depth changes by that edge's shift.", "The level (+1/0) is shallow: no deeper state of its electron was found by a search that began in PBEsol, and a hydrogen-like model with a calculated band mass of 0.11 free-electron masses binds it by roughly 0.011 eV.", "At a charge of +1, it has 3 S at 2.43 Å and 1 Se at 2.53 Å, where Cu had 3 S at 2.30 Å and 1 Se at 2.46 Å.", "These energies put the crystal 3 meV per atom above its competing phases of other formulas, which is within the functional's error, so it is taken as level with them, which narrows the chemical potentials' range or fixes them.", "At a charge of −1 the extra electrons spread widely from each of the search's usual starting structures that settled in PBEsol, whose conduction band lies too low. So four distorted starting structures were relaxed again at a k-point where that band lies 0.56 eV higher. None gave a settled structure with those electrons localised in the gap. A DX centre isn't ruled out.", "With the Fermi level less than 0.35 eV above the valence-band top its energy is below zero, so it would form until it had pushed the Fermi level back."]}, "run_times": {"this_property": ["Our DFT code, r²SCAN single point (8 atoms, 48 k-points): 8 s on 4 vCPUs (AMD EPYC).", "Our DFT code, HSE06 single point (8 atoms, 100 k-points): 77 s on 16 vCPUs (AMD EPYC).", "Our DFT code, r²SCAN single point with band energies (8 atoms, 135 k-points, bands at 4 k-points): 17 s on 4 vCPUs (AMD EPYC).", "Our DFT code, r²SCAN DFPT permittivity and Born charges with their ground state (8 atoms, 48 k-points): 1.9 min on 16 vCPUs (AMD EPYC).", "Our DFT code, r²SCAN DFPT Γ-point phonons with their ground state (8 atoms, 48 k-points): 12 min on 16 vCPUs (AMD EPYC).", "pydefect, finite-size charge corrections, 7 runs: 1 to 4 s each on 4 vCPUs, summing to 11 s.", "Its runs, timed or not, include those on the perfect crystal, and any on an element, but not those behind its hull of competing phases."]}}